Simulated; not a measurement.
{"formula": "NaI", "space_group": "Fm-3m", "property": "the optical frequencies, with the atoms that move in each", "method": {"name": "lattice dynamics at Γ, starting from the crystal as relaxed in rVV10", "program": "VASP 6.6.1", "run_in": "rVV10", "as_run": ["VASP calculated the vibrations at Γ from displacements in rVV10, for the relaxed crystal."], "in_general": "The harmonic frequencies at the zone centre of the primitive cell are calculated in the ground state's own method and magnetic order, for a metal or an insulator. They leave out the longitudinal shift, anharmonicity and the rest of the zone, so they can't show that a crystal is stable. Against 15 or more crystals' measurements, r²SCAN's and HSE06's highest frequency was typically 2 or 3% off, more if soft. Our DFT code gives the force constants, or VASP the forces on displaced atoms, from which our own scripts take them. The scripts impose the crystal's symmetry and the acoustic sum rule, and find the modes."}, "notes": ["VASP calculated the vibrations at Γ from displacements in rVV10, for the relaxed crystal."], "structure": {"cell": {"a": 6.447}, "sites": [["Na", "4a", 0, 0, 0], ["I", "4b", 0.5, 0.5, 0.5]], "relaxed_in": "rVV10", "starting_structure": "a measured one from the Crystallography Open Database"}, "values": {"lowest_optical_vibration_at_Γ_in_cm⁻¹": 119, "highest_vibration_at_Γ_without_the_longitudinal_shift_in_cm⁻¹": 119}, "notes_on_the_results": {"notes": ["Optical vibrations at Γ in cm⁻¹: 119 (×3). Its kinetic energy is 85% Na and 15% I. In a polar crystal these are the transverse frequencies.", "Each element's frequency in cm⁻¹, if one of its atoms moved in every primitive cell, all in step, with the other atoms held, as a root mean square over sites and directions: Na 110 and I 47. The root mean square of all the frequencies at Γ, with the three acoustic ones as zero, is 84 cm⁻¹."]}, "run_times": {"this_calculation": ["VASP, rVV10 forces in one displaced cell for Γ phonons, 2 runs (2 atoms, 5×5×5 k-mesh): 23 to 24 s each on 16 vCPUs."]}}